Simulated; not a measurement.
{"formula": "Tl2MnCl3F", "space_group": "Immm", "property": "altermagnetism and spin splitting", "method": {"name": "r²SCAN+U+rVV10 (U = 1.7 eV on Mn)", "program": "dft", "known_error": "Its classing of a given order agreed with a second analysis for all 137 antiferromagnets in our tests, so it is as sure as the calculated order and structure."}, "notes": ["The values leave out spin–orbit coupling.", "The remaining notes are on the crystal's structure and ground state.", "In our tests on five chlorides and bromides, the gap in r²SCAN with a U was up to 1.5 eV too narrow. We have tested no fluoride, whose gap may be several eV too narrow.", "With spin–orbit coupling a gap in r²SCAN+U+rVV10 is usually too narrow, so it needn't be nearer the real one than the gap without.", "r²SCAN+U+rVV10 can choose the wrong magnetic order, or give one to a crystal that really has none."], "structure": {"cell": {"a": 4.082, "b": 5.09, "c": 16.456}, "sites": [["Tl", "4i", 0, 0, 0.3508], ["Mn", "2a", 0, 0, 0], ["Cl", "2d", 0.5, 0, 0.5], ["Cl", "4i", 0, 0, 0.1568], ["F", "2b", 0, 0.5, 0.5]], "relaxed_in": "r²SCAN+U+rVV10 (U = 1.7 eV on Mn)", "starting_structure": "a calculated one from the Alexandria database"}, "values": {"is_altermagnet": false, "largest_spin_moment_within_a_sphere_μB": 4.11}, "ground_state": {"method": "r²SCAN+U+rVV10", "program": "dft", "energy_above_hull_meV_per_atom": 12, "magnetic_order": "antiferromagnetic"}, "notes_on_the_results": {"notes": ["In the calculated order, spins are opposed in all of the Mn–Mn pairs at 4.08 Å and in all at 5.09 Å. The real crystal's pattern can be another.", "It isn't an altermagnet, since a translation takes one spin's atoms to the other's, which makes the two spins' bands the same at every k-point. None of the orders that were searched is one."]}}